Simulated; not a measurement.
{"formula": "TlCd2InBr6", "space_group": "C2/c", "property": "relaxed structure and formation energy", "method": {"name": "r²SCAN+rVV10", "program": "our DFT code"}, "notes": ["DFT took every step of the relaxation. No distortion of lower symmetry was looked for, except any that an order of spins or orbitals brings, so the crystal may be unstable against one.", "The values with spin–orbit coupling rest on a further run, with no atom moved. All the others leave it out. In our tests on six compounds, our DFT code and VASP differed by 0.01 eV per atom on average in the coupling's effect on the formation energy.", "The hull is built from a list of measured and predicted phases of these elements, in the same method. Most of those were relaxed by a learned potential and then loosely by DFT, which in a few left the potential's cell as it was.", "Without spin–orbit coupling, which lowers free atoms of Tl, Pb, Bi and Po, the cohesive energy is too high.", "A label such as Br1 counts that element's sites, in the structure's order.", "Our list of phases has no other structure of this formula, so none was compared.", "Without spin–orbit coupling, the gap in r²SCAN+rVV10 of a halide of Tl or Pb is typically about 10% too narrow."], "caution": "Some of these results are doubtful; see the notes after them.", "values": {"formation_energy_eV_per_atom": -0.901, "energy_above_hull_meV_per_atom": 80, "cohesive_energy_eV_per_atom": 2.56, "band_gap_eV": 2.27, "gap_is_direct": false, "least_direct_gap_eV": 2.29, "density_g_per_cm3": 5.28, "volume_Å3_per_atom": 32.2, "magnetic_order": "none", "formation_energy_with_spin_orbit_eV_per_atom": -0.878, "band_gap_with_spin_orbit_eV": 2.23, "least_direct_gap_with_spin_orbit_eV": 2.25, "dimensions_of_bonding": 3, "is_polar": false, "nearest_neighbours_Å": {"Cd–Br": 2.61, "In–Br": 3.18, "Tl–Br": 3.31}, "neighbours": {"Tl": "8 Br at 3.31 to 3.61 Å", "Cd": "5 Br at 2.61 to 2.92 Å", "In": "6 Br (2 at 3.18, 2 at 3.25 and 2 at 3.26 Å)", "Br1": "1 Cd at 2.61 Å, 2 In at 3.18 and 3.25 Å and 1 Tl at 3.32 Å", "Br2": "2 Cd at 2.64 and 2.88 Å (112° apart) and 2 Tl at 3.31 and 3.61 Å", "Br3": "2 Cd at 2.68 and 2.92 Å (96° apart), 1 In at 3.26 Å and 1 Tl at 3.51 Å"}, "shortest_distances_of_other_pairs_Å": {"In–In": 3.84}, "lowest_mixture_of_other_formulas": [{"formula": "CdInBr3", "space_group": "Pnma", "share_of_atoms": 0.5, "formation_energy_eV_per_atom": -0.927, "structure_is_from": "the Materials Project"}, {"formula": "TlCdBr3", "space_group": "Pnma", "share_of_atoms": 0.5, "formation_energy_eV_per_atom": -1.033, "structure_is_from": "the Materials Project"}], "energy_above_that_mixture_meV_per_atom": 80}, "structure": {"cell": {"a": 14.908, "b": 11.611, "c": 7.54, "beta": 99.29}, "sites": [["Tl", "4e", 0, 0.169, 0.25], ["Cd", "8f", 0.2302, 0.1122, 0.6658], ["In", "4e", 0, 0.5321, 0.25], ["Br", "8f", 0.1315, 0.3553, 0.079], ["Br", "8f", 0.1345, 0.0366, -0.0526], ["Br", "8f", 0.1495, 0.3153, 0.582]], "relaxed_in": "r²SCAN+rVV10", "before_relaxation": {"source": "a calculated one from the Alexandria database", "space_group": "C2/c", "cell": {"a": 15.259, "b": 13.388, "c": 7.955, "beta": 103.31}, "sites": [["Tl", "4e", 0, 0.1929, 0.25], ["Cd", "8f", 0.2112, 0.0938, 0.749], ["In", "4e", 0, 0.5975, 0.25], ["Br", "8f", 0.114, 0.3985, 0.1549], ["Br", "8f", 0.1371, 0.0486, 0.019], ["Br", "8f", 0.1392, 0.2608, 0.618]]}}, "notes_on_the_results": {"notes": ["The crystal's relaxation moved far from the starting structure.", "Through its 8 Br, Tl shares edges with 2 Tl, 6 Cd and 3 In, and corners with 2 Cd. Through its 5 Br, Cd shares edges with 3 Tl and 1 Cd, and corners with 1 Tl, 2 Cd (Cd–Br–Cd 112°) and 4 In. Through its 6 Br, In shares edges with 3 Tl and 2 In, and corners with 8 Cd.", "Started from a learned potential's guess instead, DFT relaxes the crystal into another form, which isn't clearly lower.", "The formation energy is relative to hcp Tl, hcp Cd, fcc In and solid Br₂.", "No moments survive from a start with parallel spins.", "The band gap is indirect, from a point near k = (1, 0, −0.25) to the zone-boundary point k = (1, 0, 0). At their nearest, the two edges' k-points lie 0.21 Å⁻¹ apart. The least direct gap lies at the zone-boundary point k = (1, 0, 0). Here k is in the reciprocal axes of the conventional cell."], "on_the_method": {"known_error": "On compounds with a large volume per atom in our tests, it missed measured formation enthalpies by 0.06 eV per atom and volumes by 1.7% on average. Its competing phases and elements may have used any of our builds. Put on one zero, their energies agreed within 0.13 meV per atom in nine of ten, but about one magnetic run in fifty ended in another state."}}, "run_times": {"relaxation_and_ground_state": ["The learned potential PET-MAD, first guess at the structure, which DFT may not use (20 atoms): 10 s on 4 vCPUs (Intel Xeon).", "Our DFT code, r²SCAN+rVV10 single point, 2 runs (20 atoms, 12 k-points, spin-polarised): 14 s each on 16 vCPUs (Intel Xeon).", "Our DFT code, r²SCAN+rVV10 single point (20 atoms, 12 k-points): 20 s on 4 vCPUs (Intel Xeon).", "Our DFT code, r²SCAN+rVV10 relaxation, 6 runs (20 atoms): from 9 s (12 k-points, 2 steps) to 30 s (12 k-points, 9 steps) on 16 vCPUs, summing to 1.9 min.", "Our DFT code, r²SCAN+rVV10 single point with band energies, 3 runs (20 atoms, 18 k-points): from 7 s (bands at 16 k-points) to 23 s (bands at 59 k-points) on 16 vCPUs, summing to 45 s.", "Our DFT code, r²SCAN+rVV10+SOC single point with band energies (20 atoms, 12 k-points, bands at 11 k-points): 33 s on 16 vCPUs (Intel Xeon).", "Together these used 61 vCPU-minutes."]}}